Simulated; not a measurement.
{"property": "XPS core-level shifts at a defect", "host": "Hf₀.₅Zr₀.₅O₂ in hafnia's polar orthorhombic form, with Hf and Zr in alternate (001) planes", "formula": "HfZrO4", "space_group": "Pc", "defect": "Mg on a site of Hf next to Si on a site of Hf", "symbol": "Mg_Hf–Si_Hf(-2)", "charge": -2, "series": ["Core-level shifts of Mg in Hf₀.₅Zr₀.₅O₂ in hafnia's polar orthorhombic form, with Hf and Zr in alternate (001) planes", "Core-level shifts of Si in Hf₀.₅Zr₀.₅O₂ in hafnia's polar orthorhombic form, with Hf and Zr in alternate (001) planes", "Core-level shifts of the host's atoms around a guest on a site of Hf next to Si on a site of Hf in Hf₀.₅Zr₀.₅O₂ in hafnia's polar orthorhombic form, with Hf and Zr in alternate (001) planes"], "method": "Every value is calculated by DFT, and not measured, in the plane-wave PAW program VASP 6.6.1. The cell has 144 sites, on a lattice from r²SCAN in our DFT code, with one mean-value k-point, a cutoff of 410 eV and the PAW files Hf_sv_GW, Mg_GW, O, Si_GW and Zr_sv. The start is the lowest state of this charge in an earlier search of many sites, shapes and spins, in r²SCAN and HSE06. Its relaxation is in the meta-GGA r²SCAN, as a closed shell. That state's bonds, charges and core levels are used to choose at most three atoms, within 5.5 Å of the defect. On that structure, r²SCAN, the screened hybrid HSE06 and the GGA PBEsol give each one's binding energy as the difference of two total energies (ΔSCF), without and with a whole core hole. Its electron leaves the cell, the valence electrons relax, and the atoms and the other core electrons are held. The hole has no spin, and there is no spin–orbit coupling. Such an energy holds a constant of the PAW file, so only its shift is given, from a reference in the same supercell. Our own code aligns each cell with the perfect one by its far atoms' core levels, and takes out the potential of a charged defect's images, as Kumagai and Oba's point charges (Phys. Rev. B 89, 195205) in the crystal's calculated static permittivity. Bader charges are from critic2, with the smooth valence density summed in the whole density's basins, so they can differ from all-electron ones. The warm-ups start from neutral atoms' density, which in a charged cell draws a harmless warning from VASP's mixer (BRMIX).", "definitions": "A positive shift is to a higher binding energy. It's that between two peaks of one sample, with one Fermi level, in the limit of few defects. A defect that moves the Fermi level also moves all the peaks together, which isn't counted. A charged defect's own potential is counted, with no screening by free carriers or by a nearby defect of the other sign. The initial-state part is from the Kohn–Sham core level in the ground state, and the screening part is the rest, which is negative where the electrons screen the hole better than at the reference. The final state is the one that an SCF with a closed shell reached, and there are no satellites, widths or intensities. Few atoms lie beside a dilute defect, so a shift doesn't show that its peak could be seen. A small v is a vacancy.", "lab_check": "This method missed its lab check, whose mark was a mean miss of 25%. On 36 shifts of a host's atom with one or two known bonds changed, r²SCAN's mean miss was 0.63 eV, or 56% of the measured shifts' mean size (59% in HSE06 and 52% in PBEsol). Of the 34 that were measured at 0.3 eV or more, it gave 33 the right sign and 1 almost no shift, but it gave the smaller shift of Si–H in silicon the wrong sign. All are lines of O, C, Si, Ge or As, so no metal's line was checked, and none was measured at a lone defect in a bulk crystal. They are of the same bond at a surface, at an interface or in a film, where its strain, screening and charge differ. Our shift was too large in 13 of the 14 where our defect was charged (mostly O–H), and too small in 15 of the 22 where it was neutral. On 6 shifts between two forms of a guest, mostly in heavily doped or implanted samples, r²SCAN's mean miss was 2.55 eV (89%), with every sign right. Most of that miss is from two shifts in SiO₂ between forms of opposite charge, which it made about 2.5 times too large.", "known_error": "In our tests in r²SCAN, a cell about twice as large moved 35 shifts at 16 charged defects by a mean 0.02 eV (1.5% of their mean size) and at most 0.08, and 12 shifts at 6 neutral ones by a mean 0.04 eV (6%) and at most 0.15, at a deep defect in silicon. A cutoff of 600 eV with harder PAW files for the light elements moved 20 shifts by a mean 0.01 eV (0.7%). Like atoms' core levels in the perfect cells differ by up to 0.04 eV, and mostly by under 0.01, so a shift of under 0.1 eV means little. Searching 61 defects again, with three times the random moves, found a lower state at 7 of their 183 stable charges (4%).", "notes": ["In our test on one pair of gas molecules, the frozen core of this PAW file for Mg made the Mg 2p shift 13% larger than all-electron ΔSCF's in PySCF.", "In our tests on a few gas molecules, the frozen core of this PAW file for Si made Si 2p shifts about 10% larger than all-electron ΔSCF's in PySCF with bonds to F or Cl, and about 20% with bonds to O."], "lines": [{"line": "Mg 2p", "atom": "Mg1", "which": "the defect's own Mg", "neighbours_in_r²SCAN": "7 O at 2.03 to 2.46 Å", "Bader_charge_in_r²SCAN_e": 1.71, "against": "the line of Mg_Hf(-2) in the same crystal", "shift_eV": {"r²SCAN": 0.18, "HSE06": 0.2, "PBEsol": 0.15}, "agreement_between_methods": "The three methods agree on the sign. They span 0.05 eV, or 28% of their mean size.", "parts_in_r²SCAN_eV": {"initial_state": 0.18, "screening": 0.0}, "alignment_and_images_included_in_r²SCAN_eV": -0.02, "reference_sites_in_r²SCAN": [{"neighbours": "7 O at 2.06 to 2.52 Å", "Bader_charge_e": 1.71}]}, {"line": "Si 2p", "atom": "Si2", "which": "the defect's own Si", "neighbours_in_r²SCAN": "4 O at 1.60 to 1.69 Å and 1 Zr at 2.92 Å", "Bader_charge_in_r²SCAN_e": 3.16, "against": "the line of Si_Hf(0) in the same crystal", "shift_eV": {"r²SCAN": -0.55, "HSE06": -0.58, "PBEsol": -0.53}, "agreement_between_methods": "The three methods agree on the sign. They span 0.05 eV, or 9% of their mean size.", "parts_in_r²SCAN_eV": {"initial_state": -0.56, "screening": 0.01}, "alignment_and_images_included_in_r²SCAN_eV": -0.35, "reference_sites_in_r²SCAN": [{"neighbours": "4 O at 1.62 to 1.71 Å and 1 Zr at 2.93 Å", "Bader_charge_e": 3.17}]}, {"line": "O 1s", "atom": "O6", "which": "the O whose bonds the defect changes most, or one of several such, which is on or near a site of its own, 1.7 Å from the nearest part of the defect", "neighbours_in_r²SCAN": "1 Si at 1.69 Å, 2 Zr at 2.15 to 2.33 Å and 1 Mg at 2.19 Å", "Bader_charge_in_r²SCAN_e": -1.54, "against": "the line of O on the same kind of site in the perfect crystal", "shift_eV": {"r²SCAN": 1.06, "HSE06": 1.08, "PBEsol": 0.97}, "shift_from_the_mean_line_of_all_its_sites_eV": {"r²SCAN": 0.84, "HSE06": 0.84, "PBEsol": 0.75}, "agreement_between_methods": "The three methods agree on the sign. They span 0.11 eV, or 11% of their mean size.", "parts_in_r²SCAN_eV": {"initial_state": 0.5, "screening": 0.56}, "alignment_and_images_included_in_r²SCAN_eV": -0.4, "reference_sites_in_r²SCAN": [{"share": 0.25, "neighbours": "2 Hf at 2.12 to 2.24 Å and 2 Zr at 2.15 to 2.26 Å", "Bader_charge_e": -1.34, "shift_from_the_mean_eV": 0.21}, {"share": 0.25, "neighbours": "2 Hf at 2.13 to 2.25 Å and 2 Zr at 2.13 to 2.26 Å", "Bader_charge_e": -1.34, "shift_from_the_mean_eV": 0.23}, {"share": 0.25, "neighbours": "2 Hf at 2.04 to 2.13 Å and 1 Zr at 2.17 Å", "Bader_charge_e": -1.32, "shift_from_the_mean_eV": -0.22}, {"is_this_atom's": true, "share": 0.25, "neighbours": "2 Zr at 2.04 to 2.16 Å and 1 Hf at 2.13 Å", "Bader_charge_e": -1.32, "shift_from_the_mean_eV": -0.22}]}], "structure_in_r²SCAN": {"shape": "One Mg lies on a 7-fold site of Hf, with 7 O at 2.03 to 2.46 Å. One Si lies between the sites, with 4 O at 1.60 to 1.69 Å and 1 Zr at 2.92 Å. A 7-fold site of Hf is empty, 3.92 Å from the Mg and 1.30 Å from the Si. Those two atoms are 2.95 Å apart.", "largest_force_eV_per_Å": 0.03, "triplet_above_the_closed_shell_at_this_structure_and_k_point_eV": 4.49, "nearest_and_most_shifted_atoms": {"columns": "atom, x, y and z (Å from the defect's middle), Bader charge (e), and initial-state shift (eV; Mg 2p, O 1s, Si 2p and Zr 3d) from its own site in the perfect crystal, or for one of the defect's own atoms from its reference", "rows": ["Mg1 -1.589 -1.605 -0.245 +1.71 +0.18", "Si2 0.380 0.462 0.490 +3.16 -0.56", "O3 0.337 -0.249 -0.942 -1.54 -0.06", "O4 1.658 0.098 1.456 -1.51 +0.49", "O5 -0.149 1.978 0.884 -1.52 +0.49", "O6 -0.763 -0.406 1.386 -1.54 +0.50", "O7 -2.836 -2.552 1.050 -1.38 -0.64", "O8 -2.371 0.129 -0.977 -1.36 -0.73", "O9 -0.378 -2.844 -1.442 -1.40 -0.70", "O10 -3.111 -2.642 -1.522 -1.35 -0.54", "O11 3.029 -0.016 -1.167 -1.25 -0.85", "O12 2.427 2.665 -1.598 -1.30 -0.92", "O13 2.516 2.607 1.115 -1.29 -0.67", "O14 -0.156 -2.951 1.125 -1.33 -0.45", "O15 -0.561 2.355 -1.643 -1.28 -0.78", "Zr16 0.901 -1.703 2.384 +2.64 -0.06", "Zr17 -1.760 1.104 -2.707 +2.65 -0.57"]}, "references": {"Mg_Hf(-2)": "One Mg lies on a 7-fold site of Hf, with 7 O at 2.06 to 2.52 Å.", "Si_Hf(0)": "One Si lies between the sites, with 4 O at 1.62 to 1.71 Å and 1 Zr at 2.93 Å. A 7-fold site of Hf is empty, 1.30 Å from the Si."}, "primitive_cell_Å": ["0.0000 5.0511 0.0000", "-0.0077 0.0000 5.0781", "5.2654 0.0000 -0.0080"], "supercell_matrix": [[-2, 1, -1], [1, -2, -1], [-1, -2, 1]], "nearest_image_Å": 12.5}, "run_times": ["r²SCAN relaxation in VASP, with core levels and a triplet's single point, 3 runs (144 atoms): 909 to 1,424 s each on 16 vCPUs (AMD EPYC).", "r²SCAN relaxation of the perfect cell in VASP, with core levels (144 atoms): 748 s on 16 vCPUs (AMD EPYC).", "r²SCAN single point in VASP, and its Bader charges in critic2, 4 runs (144 atoms): 155 to 248 s each on 16 vCPUs (AMD EPYC, Intel Xeon).", "r²SCAN single points without a core hole and with each, in VASP, from a semilocal warm-up, 4 runs (144 atoms): 381 to 1,284 s each on 16 vCPUs (AMD EPYC).", "HSE06 single point without a core hole, in VASP, from a semilocal warm-up, 4 runs (144 atoms): 1,170 to 1,480 s each on 16 vCPUs (AMD EPYC, Intel Xeon).", "HSE06 single point with a core hole, in VASP, from a semilocal warm-up, 9 runs (144 atoms): 953 to 2,092 s each on 16 vCPUs (AMD EPYC, Intel Xeon).", "PBEsol single points without a core hole and with each, in VASP, from a semilocal warm-up, 4 runs (144 atoms): 225 to 472 s each on 16 vCPUs (AMD EPYC).", "PBEsol single point without a core hole, in VASP, from a semilocal warm-up (144 atoms): 122 s on 16 vCPUs (AMD EPYC)."]}